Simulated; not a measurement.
{"formula": "TbDyAg2O4", "space_group": "P-3m1", "property": "effective masses", "method": {"name": "r²SCAN without spin–orbit coupling or phonons, as the bare bands' conductivity masses, averaged over each edge's carriers at 300 K", "program": "Our DFT code and BoltzTraP2 26.3.1", "known_error": "We have no test with 4f electrons in the core, and in our tests against HSE06 with spin–orbit coupling, r²SCAN's mean masses were 8% off for the electrons of 12 semiconductors and 13% off for the holes of nine, which were mostly too light."}, "notes": ["A carrier's mass is the harmonic mean over directions.", "The distance to the next band is the least at one k-point, among the states within 0.1 eV of the edge.", "Real 4f levels, which are left out, can lie within the gap, and then take the place of a band edge.", "Coordinates of k are in the reciprocal axes of the conventional cell.", "The remaining notes are on the crystal's structure and ground state.", "Tb and Dy are calculated as trivalent, with their 4f electrons held in the core, so those moments and levels are left out. Their PAW files are pslibrary's, regenerated with an added f projector that was set by agreement with VASP.", "Tb's filled 4f level can really lie above the anions' bands, and narrow the gap greatly.", "r²SCAN puts Cu's and Ag's filled d levels too high, so such a compound's gap is typically 0.8 to 1.5 eV too narrow, and can close."], "caution": "Some of these results are doubtful; see the notes after them.", "structure": {"cell": {"a": 3.516, "c": 12.411}, "sites": [["Ag", "2d", "1/3", "2/3", 0.2507], ["Tb", "1a", 0, 0, 0], ["Dy", "1b", 0, 0, 0.5], ["O", "2d", "1/3", "2/3", 0.085], ["O", "2d", "1/3", "2/3", 0.4164]], "relaxed_in": "r²SCAN", "starting_structure": "a calculated one from the Open Quantum Materials Database"}, "values": {"electron_mass_mₑ": 0.6, "electron_masses_by_direction_mₑ": {"in the ab plane": 0.87, "along c": 0.37}, "electron_density_of_states_mass_mₑ": 0.64, "effective_density_of_conduction_states_at_300_K_per_cm3": 1.3e+19, "conduction_bottom_at": "Γ", "distance_to_the_next_conduction_band_eV": 1.08, "hole_mass_mₑ": 2.4, "hole_masses_by_direction_mₑ": {"in the ab plane": 1.9, "along c": 6.0}, "hole_density_of_states_mass_mₑ": 12, "effective_density_of_valence_states_at_300_K_per_cm3": 1.1e+21, "valence_top_at": "M", "distance_to_the_next_valence_band_eV": 0.0}, "ground_state": {"method": "r²SCAN", "program": "our DFT code", "energy_above_hull_meV_per_atom": 3, "magnetic_order_without_4f_moments": "none"}, "notes_on_the_results": {"notes": ["HSE06 puts the valence top near k = (0.43, 0.14, 0), so the holes' masses may differ from these."]}, "run_times": {"this_property": ["Our DFT code, r²SCAN single point with band energies (8 atoms, 98 k-points, bands at 69 k-points): 17 s on 4 vCPUs (Intel Xeon).", "Our DFT code, r²SCAN single point with band energies, 4 runs (8 atoms, 98 k-points): from 10 s (bands at 268 k-points) to 13 s (bands at 262 k-points) on 16 vCPUs (Intel Xeon), summing to 47 s.", "BoltzTraP2, band interpolation and Boltzmann transport (8 atoms, 4 bands, 559 irreducible k-points): 12 s on 4 vCPUs (AMD EPYC).", "Together these used 14 vCPU-minutes."]}}